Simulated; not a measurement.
{"formula": "SrRuO3", "space_group": "Pm-3m", "property": "surface energy and work function", "of": {"face": "(2 1 0)", "termination": "half a plane of SrO, with RuO2 at 0.88 Å beneath it as cut"}, "method": {"name": "r²SCAN on a slab", "program": "dft", "known_error": "In our r²SCAN tests on four faces of Fe and Ni, work functions were 0.25 to 1.0 eV too low, and Fe's mean surface energy matched measurement; other magnets' are untested."}, "notes": ["Those differ slightly, which adds to the error of any difference between the runs, and can by itself fail a check.", "The slab was started in the crystal's magnetic order, and no other was tried at the face.", "The surface stress is rough: in our test on one face of a metal, it went from 0.8 to 1.9 N/m with the mesh and the thickness.", "The moments are sizes, for each element's outermost atoms, however deep those lie. Each is within a sphere whose radius is about 0.4 of its atom's shortest bond, so a change in that bond at the face changes the value by that alone.", "The cut leaves half of one plane on each side, and a face that ends in a whole plane can have very different values.", "The cut breaks 28.8 Sr–O (2.78 Å) and 8.7 Ru–O (1.97 Å) bonds per nm², for the two new faces together.", "The slab is bare and stoichiometric. A learned potential (PET-OMat) chose its cut and starting positions, from which r²SCAN relaxed it, with its middle held. A reconstruction may have been missed, and no other thickness was tried.", "The remaining notes are on the crystal's structure and ground state.", "A real form can lie above another if it is made at high pressure or temperature. DFT can also misrank two forms, as r²SCAN puts rutile above anatase, and hcp Co above bcc.", "Without a U, r²SCAN can turn an insulating oxide or halide with moments into a metal.", "r²SCAN can give a metal moments that are too large, or that the real one lacks, and can choose the wrong order."], "caution": "Some of these results are doubtful; see the notes after them.", "values": {"surface_energy_J_per_m2": 1.37, "work_function_eV": 3.29, "tensile_surface_stress_averaged_over_directions_N_per_m": 0.7, "outer_atoms_move_out_from_slab_middle_A": {"O": -0.17, "Sr": -0.26}, "moment_within_spheres_of_topmost_atoms_μB": {"Ru": 0.89}, "their_moment_within_spheres_in_the_crystal_μB": {"Ru": 1.17}}, "measured": ["Measured on SrRuO3 (perovskite, Pnma): work function 5.2 eV.", "Measured on SrRuO3 (Pnma): work function 5.3 eV."], "structure": {"cell": {"a": 3.938}, "sites": [["Sr", "1a", 0, 0, 0], ["Ru", "1b", 0.5, 0.5, 0.5], ["O", "3c", 0, 0.5, 0.5]], "relaxed_in": "r²SCAN", "starting_structure": "a calculated one from the Materials Project", "slab": {"atoms": 60, "thickness_A": 10.6, "surface_cell": {"a": 7.88, "b": 8.81, "gamma": 90.0}}}, "ground_state": {"method": "r²SCAN", "program": "dft", "energy_above_hull_meV_per_atom": 26, "magnetic_order": "ferromagnetic"}, "notes_on_the_results": {"notes": ["Relaxed in a learned potential, the crystal itself gains a little by distorting, which may have lowered this surface energy by up to 0.11 J/m².", "Another cut of this face gives 1.33 J/m², as the mean of its two sides.", "Another cut of this face gives 1.26 J/m², as the mean of its two sides.", "The remaining notes are on the crystal's structure and ground state.", "The crystal lies 26 meV per atom above another structure of this formula, one from the Materials Project in space group Pnma.", "The ground state leaves out spin–orbit coupling, which is strong on Ru, and can change or remove the moments, and with them the order and any gap."]}, "run_times": {"this_property": ["The learned potential PET-OMat, first guess at the structure, which DFT may not use (5 atoms): 8 s on 4 vCPUs (AMD EPYC).", "The learned potential PET-OMat, screening and relaxations of candidate slabs, 3 runs (at most 96 atoms): from 63 s (1 face) to 4.1 min (7 faces) on 16 vCPUs (AMD EPYC), summing to 7.7 min.", "r²SCAN relaxation in a fixed cell, 3 runs (spin-polarised, cell with vacuum): from 25 s (15 atoms, 100 k-points, 7 steps) to 6.0 min (80 atoms, 21 k-points, 7 steps) on 16 vCPUs (AMD EPYC), summing to 9.4 min.", "r²SCAN single point, 8 runs (spin-polarised): from 19 s (15 atoms, 196 k-points, cell with vacuum) to 8.8 min (80 atoms, 40 k-points, cell with vacuum) on 16 vCPUs (AMD EPYC), summing to 25 min.", "r²SCAN single point, 3 runs (5 atoms, spin-polarised): from 27 s (3,332 k-points) to 1.7 min (5,000 k-points) on 4 vCPUs (AMD EPYC), summing to 3.4 min.", "r²SCAN relaxation in a fixed cell, 3 runs (spin-polarised, cell with vacuum): from 16 min (40 atoms, 49 k-points, 9 steps) to 27 min (30 atoms, 50 k-points, 6 steps) on 16 vCPUs (AMD EPYC), summing to 62 min.", "Together these used 28 vCPU-hours.", "These runs were for 6 cuts of its faces together."]}}